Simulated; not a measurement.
{"formula": "Al4Sb3As", "space_group": "P-43m", "property": "lattice thermal conductivity", "of": {"temperature_K": 300}, "method": {"name": "the phonons' Boltzmann equation with three-phonon, four-phonon and isotope scattering, and wave-like tunnelling between branches, on forces from r²SCAN+rVV10", "program": "The DFT code, phono3py 4.13 and FourPhonon 1.3, with our own scripts for the force constants", "known_error": "In our test of r²SCAN near 300 K on 44 crystals that are bonded in three dimensions, it lay typically 13% above single crystals' measured values and 50% above polycrystals', and one in ten was off by a factor of 2."}, "notes": ["The conductivity is the ordered model's. Scattering by disorder is left out, so the disordered alloy's may be several times lower, above all where it mixes unlike masses.", "The conductivity is a mean over directions, for the perfect lattice as it is at 0 K, whether or not that survives to this temperature.", "The force constants were fitted to the forces in 78 randomly displaced supercells, with Born charges found by perturbation theory with r²SCAN.", "The strongest bonds set the cubic forces' share, which says little of a loosely held atom.", "The carriers' medians are weighted by the heat that each mode carries, and that of the free path needn't be the product of the other two. These medians follow whichever modes still carry the heat, so more scattering can raise them.", "Branches are counted from the lowest at each wavevector.", "The phonons' mesh has 1,331 wavevectors, and a listed mode's share of the heat is that of all its equivalent wavevectors together. The modes nearest Γ also stand for the longer waves that the mesh misses, so their shares, and those of the lowest frequencies, depend on the mesh. The four-phonon rates are sampled at random, so the lifetime and share of a mode that is scattered mostly that way can be far off.", "The grains' walls are taken to scatter every phonon.", "Wavevectors q are in the reciprocal axes of the conventional cell.", "The values leave out spin–orbit coupling.", "The remaining notes are on the crystal's structure and ground state.", "Without spin–orbit coupling, a narrow gap in r²SCAN+rVV10 of a compound of Sb, Te, Hg or Tl can be too wide as well as too narrow.", "With spin–orbit coupling a gap in r²SCAN+rVV10 is usually too narrow, so it needn't be nearer the real one than the gap without."], "values": {"conductivity_W_per_m_K": 44, "isotopically_pure_conductivity_W_per_m_K": 45, "conductivity_in_100_nm_grains_W_per_m_K": 13, "lattice_thermal_diffusivity_mm2_per_s": 32, "isochoric_heat_capacity_MJ_per_m3_K": 1.36, "heat_carriers": {"median_free_path_nm": 410, "median_speed_km_per_s": 2.3, "median_lifetime_ps": 140, "percent_of_heat_capacity_that_carries_half_the_heat": 1.9}, "frequency_below_which_heat_is_carried_cm-1": {"50%": 52, "90%": 97}, "percent_of_heat_by_frequency_cm-1": {"0 to 20": 7, "20 to 40": 24, "40 to 60": 30, "60 to 80": 18, "80 to 100": 12, "100 to 120": 4, "over 120": 4}, "percent_of_heat_by_branch": {"1": 25, "2": 28, "3": 20, "4": 3, "5": 4, "6": 4, "7 to 24": 17}, "modes_that_carry_the_most_heat": [{"branch": 3, "at": "q = (1/11, 1/11, 0)", "equivalent_wavevectors": 12, "frequency_cm-1": 37, "speed_km_per_s": 4.9, "lifetime_ps": 320, "percent_of_heat": 4.8}, {"branch": 3, "at": "q = (1/11, 0, 0)", "equivalent_wavevectors": 6, "frequency_cm-1": 24, "speed_km_per_s": 4.7, "lifetime_ps": 440, "percent_of_heat": 3.5}, {"branch": 1, "at": "q = (2/11, 1/11, 0)", "equivalent_wavevectors": 24, "frequency_cm-1": 29, "speed_km_per_s": 2.9, "lifetime_ps": 330, "percent_of_heat": 2.6}, {"branch": 1, "at": "q = (1/11, 0, 0)", "equivalent_wavevectors": 6, "frequency_cm-1": 16, "speed_km_per_s": 3.1, "lifetime_ps": 750, "percent_of_heat": 2.6}, {"branch": 2, "at": "q = (1/11, 0, 0)", "equivalent_wavevectors": 6, "frequency_cm-1": 16, "speed_km_per_s": 3.1, "lifetime_ps": 750, "percent_of_heat": 2.6}, {"branch": 3, "at": "q = (2/11, 1/11, 0)", "equivalent_wavevectors": 24, "frequency_cm-1": 55, "speed_km_per_s": 4.4, "lifetime_ps": 130, "percent_of_heat": 2.4}, {"branch": 2, "at": "q = (3/11, 2/11, 1/11)", "equivalent_wavevectors": 48, "frequency_cm-1": 50, "speed_km_per_s": 2.8, "lifetime_ps": 170, "percent_of_heat": 2.3}, {"branch": 2, "at": "q = (2/11, 1/11, 0)", "equivalent_wavevectors": 24, "frequency_cm-1": 35, "speed_km_per_s": 2.9, "lifetime_ps": 270, "percent_of_heat": 2.2}], "heat_capacity_weighted_anharmonic_linewidth_percent_of_frequency": 0.27, "cubic_forces_at_classical_thermal_displacements_percent_of_harmonic": 16, "four_phonon_percent_of_heat_carrying_phonons_scattering": 18, "tunnelling_percent_of_conductivity": 0}, "structure": {"cell": {"a": 6.035}, "sites": [["Al", "4e", 0.2402, 0.2402, 0.2402], ["Sb", "3c", 0, 0.5, 0.5], ["As", "1a", 0, 0, 0]], "relaxed_in": "r²SCAN+rVV10", "starting_structure": "an ordered model of a disordered alloy, made by putting other elements into a structure from the Materials Project or the Crystallography Open Database and relaxing it with the learned potential PET-OMat"}, "ground_state": {"method": "r²SCAN+rVV10", "program": "dft", "energy_above_hull_meV_per_atom": 25, "magnetic_order": "none"}, "notes_on_the_results": {"notes": ["The conductivity would be 28% higher without four-phonon scattering, and unchanged in the relaxation-time approximation.", "Our own correction for the longest sound waves, which phono3py's mesh samples poorly, gives 8% of the conductivity.", "A separate calculation of its harmonic spectrum, by frozen waves, found no imaginary mode at its own wavevectors."]}, "run_times": {"this_property": ["Drawing of randomly displaced supercells: 1 s on 4 vCPUs (Intel Xeon).", "r²SCAN+rVV10 single point, 66 runs: from 4 s (32 atoms, 2×2×2 k-mesh) to 15 s (40 atoms, 18 k-points) on 16 vCPUs (AMD EPYC), summing to 8.7 min.", "r²SCAN+rVV10 single point, 16 runs: from 8 s (24 atoms, 2×2×2 k-mesh) to 19 s (32 atoms, 6 k-points) on 4 vCPUs (AMD EPYC), summing to 3.2 min.", "r²SCAN DFPT permittivity and Born charges with their ground state (8 atoms, 5×5×5 k-mesh, 5×5×5 k-mesh for the density and further k-points of its own for the field's response): 13 s on 16 vCPUs (AMD EPYC).", "phono3py and FourPhonon, phonon Boltzmann transport with three-phonon scattering and randomly sampled four-phonon processes, after a fit of force constants to given forces (8 atoms, 1,331 three-phonon q-points): 62 s on 16 vCPUs (AMD EPYC).", "Together these used 2.9 vCPU-hours."]}}